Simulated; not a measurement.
{"formula": "SrYAu", "space_group": "P4/nmm", "property": "orbital make-up of the electronic states", "method": {"name": "r²SCAN, with Löwdin's projections of the states", "program": "our DFT code", "known_error": "In our tests on 61 crystals, our DFT code and VASP agreed within 0.05 eV on a centre and 1 point on a share nine times in ten, but another choice of orbitals often changes a share by 10 to 60% of itself, and typically moves a centre by 0.1 eV, or by 0.3 for an early metal's d and 0.7 for a metal's p."}, "notes": ["Our DFT code projects the states on free atoms' orbitals, made orthogonal by Löwdin's method, and our own script averages over energy, so counts and shares are approximate.", "A shell's centre is the mean energy of the middle 80% of its filled states, over all its element's atoms, and its marks are the means around their 10% and 90% points. Its count includes its share of the bonds, so a formally empty shell has one too.", "Energies are from the Fermi level, and states are counted down to −12 eV, or −17 for Y 4d. A shell may have gaps between its marks, so its centre is a mean and needn't be a level. Weight in a distant band can pull a mark far out, and the centre too.", "Densities of states are of both spins, and are converged to about 5%, except beside narrow peaks and in dips. Those at the Fermi level are averaged over about 0.1 eV, so beside a steep edge they take in its tail.", "The rest of the states lies in shells that aren't named, such as most elements' outer s, or in no orbital, as between the atoms. Most metals' empty p shells aren't projected on, so their neighbours' counts and shares take in part of that weight.", "The empty d shell of Sr is projected on for the shares, and not for the counts.", "The d shells of Sr and Y are wide enough to take in part of the neighbours' states, so their weight in the filled states and at the Fermi level can be too high.", "These states are calculated without spin–orbit coupling, which would split Au 5d."], "caution": "The crystal's structure or ground state is in some doubt; see the notes after the results.", "values": {"filled_shells": {"Y 4d": {"electrons_per_atom": 2.3, "centre_eV": -1.69, "lower_mark_eV": -5.0, "upper_mark_eV": -0.1}, "Au 5d": {"electrons_per_atom": 9.6, "centre_eV": -4.95, "lower_mark_eV": -5.1, "upper_mark_eV": -4.8}}, "states_at_the_fermi_level_per_eV_per_atom": 1.27, "mean_states_per_eV_per_atom_in_ranges_from_the_fermi_level": {"−1.5 to 0 eV": 0.63, "−0.3 to 0 eV": 1.35, "0 to 0.3 eV": 1.1, "0 to 1.5 eV": 0.8}, "shares_at_the_fermi_level_percent": {"Y 4d": 45, "Sr 4d": 32, "Au 5d": 2, "the rest": 22}, "states_at_the_fermi_level_per_eV_per_atom_of_its_element": {"Sr 4d": 1.2, "Y 4d": 1.7, "Au 5d": 0.072}}, "structure": {"origin_choice": 2, "cell": {"a": 5.031, "c": 7.641}, "sites": [["Sr", "2c", 0.25, 0.25, 0.3789], ["Y", "2a", 0.75, 0.25, 0], ["Au", "2c", 0.25, 0.25, 0.8019]], "relaxed_in": "r²SCAN", "starting_structure": "a calculated one from the Alexandria database"}, "ground_state": {"method": "r²SCAN", "program": "our DFT code", "energy_above_hull_meV_per_atom": 69, "magnetic_order": "ferromagnetic", "kind_of_order_is_decided_in_this_method": false}, "notes_on_the_results": {"notes": ["Within 1.5 eV of the Fermi level the density of states, per eV and atom and averaged over about 0.1 eV, is highest (1.44) at −0.15 eV. It stays above half of that from −0.38 to +0.47 eV. Within 1.5 eV of the Fermi level it is lowest (0.25) at −0.95 eV.", "The remaining notes are on the crystal's structure and ground state.", "The magnetic order is undecided, since the lowest states are too close to rank with confidence. DFT often gives a metal weak moments that the real one lacks, so this one's may not be real."]}, "run_times": {"this_property": ["Our DFT code, r²SCAN single point with density of states, 2 runs (6 atoms, 245 k-points, 1,521-point k-mesh for the density of states, spin-polarised): 21 to 27 s each on 16 vCPUs (AMD EPYC).", "Of these, the runs added for the analysis of the shells (methods run: r²SCAN) used 5.6 vCPU-minutes.", "Of these, the runs added for the analysis of the Fermi level (methods run: r²SCAN) used 7.2 vCPU-minutes.", "A calculation may also rest on runs that weren't added for it."]}}